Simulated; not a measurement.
{"formula": "Fe2RhIr9", "space_group": "P4/mmm", "property": "orbital make-up of the electronic states", "method": {"name": "r²SCAN, with Löwdin's projections of the states", "program": "our DFT code", "known_error": "In our tests on 61 crystals, our DFT code and VASP agreed within 0.05 eV on a centre and 1 point on a share nine times in ten, but another choice of orbitals often changes a share by 10 to 60% of itself, and typically moves a centre by 0.1 eV, or by 0.3 for an early metal's d and 0.7 for a metal's p."}, "notes": ["Our DFT code projects the states on free atoms' orbitals, made orthogonal by Löwdin's method, and our own script averages over energy, so counts and shares are approximate.", "A shell's centre is the mean energy of the middle 80% of its filled states, over all its element's atoms, and its marks are the means around their 10% and 90% points. Its count includes its share of the bonds, so a formally empty shell has one too.", "Energies are from the Fermi level, and states are counted down to −12 eV. A shell may have gaps between its marks, so its centre is a mean and needn't be a level. Weight in a distant band can pull a mark far out, and the centre too.", "Densities of states are of both spins, and are converged to about 5%, except beside narrow peaks and in dips. Those at the Fermi level are averaged over about 0.1 eV, so beside a steep edge they take in its tail.", "The rest of the states lies in shells that aren't named, such as most elements' outer s, or in no orbital, as between the atoms. Most metals' empty p shells aren't projected on, so their neighbours' counts and shares take in part of that weight.", "These states are calculated without spin–orbit coupling, which would split Ir 5d.", "The remaining notes are on the crystal's structure and ground state.", "r²SCAN puts the magnetic metals Cr, Fe and Co too low in energy beside many of their compounds, so one that has been made can seem unstable, most of all where that element is among its competing phases.", "r²SCAN can give a metal moments that are too large, or that the real one lacks, and can choose the wrong order."], "values": {"filled_shells": {"Fe 3d": {"electrons_per_atom": 6.5, "centre_eV": -3.52, "lower_mark_eV": -5.9, "upper_mark_eV": -0.9}, "Rh 4d": {"electrons_per_atom": 8.1, "centre_eV": -3.66, "lower_mark_eV": -6.6, "upper_mark_eV": -1.0}, "Ir 5d": {"electrons_per_atom": 7.9, "centre_eV": -3.6, "lower_mark_eV": -6.5, "upper_mark_eV": -0.7}}, "states_at_the_fermi_level_per_eV_per_atom": 0.87, "mean_states_per_eV_per_atom_in_ranges_from_the_fermi_level": {"−1.5 to 0 eV": 1.08, "−0.3 to 0 eV": 1.0, "0 to 0.3 eV": 0.9, "0 to 1.5 eV": 0.95}, "shares_at_the_fermi_level_percent": {"Ir 5d": 73, "Fe 3d": 10, "Rh 4d": 10, "the rest": 8}, "states_at_the_fermi_level_per_eV_per_atom_of_its_element": {"Fe 3d": 0.52, "Rh 4d": 1.0, "Ir 5d": 0.85}}, "structure": {"cell": {"a": 3.813, "c": 11.465}, "sites": [["Fe", "2g", 0, 0, 0.3354], ["Rh", "1a", 0, 0, 0], ["Ir", "1c", 0.5, 0.5, 0], ["Ir", "2e", 0, 0.5, 0.5], ["Ir", "2h", 0.5, 0.5, 0.3341], ["Ir", "4i", 0, 0.5, 0.1674]], "relaxed_in": "r²SCAN", "starting_structure": "a calculated one from the Alexandria database"}, "ground_state": {"method": "r²SCAN", "program": "our DFT code", "energy_above_hull_meV_per_atom": 30, "magnetic_order": "antiferromagnetic"}, "notes_on_the_results": {"notes": ["Within 1.5 eV of the Fermi level the density of states, per eV and atom and averaged over about 0.1 eV, is highest (1.44) at +1.45 eV. Within 1.5 eV of the Fermi level it is lowest (0.69) at +0.65 eV."]}, "run_times": {"this_property": ["Our DFT code, r²SCAN single point with density of states (24 atoms, 225 k-points, 1,377-point k-mesh for the density of states, spin-polarised): 2.9 min on 16 vCPUs (AMD EPYC)."]}}